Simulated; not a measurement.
{"formula": "Sc2Ir3Al", "space_group": "P6_3/mmc", "property": "optical response and colour of a metal", "method": {"name": "r²SCAN", "program": "dft", "known_error": "In our tests on 21 metals, its reflectance near 633 nm missed the measured one by 4 percentage points in the median, but by 19 to 28 in copper, TiN and AuAl₂, and in an earlier test by 38 in VN."}, "notes": ["The spectrum is that of independent particles, without local fields or spin–orbit coupling. The free electrons' damping isn't calculated, but taken as 0.1 eV. The transitions between bands are smeared by 0.1 eV, and their lifetimes, which would smooth peaks and dips, are left out.", "A reflectance is a flat surface's at normal incidence, and the colour is that of its mirror reflection in daylight. They and ε are means over polarisations. The film is free-standing and has that mean ε, and the sunlight is AM1.5G. The sphere is far smaller than the wavelength, and a value for a range is a mean over photon energy. The dip is the lowest clear local minimum from 390 to 750 nm, and its place is only rough.", "The lowest plasmon is taken as the first energy at which ε₁ rises through zero with an ε₂ under 2, or under 5 if that zero is sharp. The strongest peak of energy loss can lie far higher. Over 8 eV ε₁ often grazes zero, so the plasmon can be many eV wide, and another zero could have counted. Its energy hasn't been tested against measurement."], "caution": "The crystal's structure or ground state is in some doubt; see the notes after the results.", "values": {"unscreened_plasma_energy_of_free_electrons_eV": 2.73, "least_unscreened_plasma_energy_over_polarisations_eV": 2.54, "polarisation_of_plasmon_and_onset": "along c", "lowest_plasmon_eV": 18.6, "interband_onset_eV": null, "reflectance_percent": {"450 nm": 54, "550 nm": 48, "633 nm": 52, "650 nm": 53}, "permittivity_at_633_nm": {"ε1": -0.19, "ε2": 19}, "dip_in_reflectance": {"wavelength_nm": 540, "reflectance_percent": 48}, "interband_ε2": {"0.5 eV": 80, "0.75 eV": 55, "1 eV": 46, "1.25 eV": 41, "1.5 eV": 31, "2 eV": 18, "3 eV": 19, "5 eV": 7.7}, "plasmonic_quality_−ε1/ε2_at_633_nm": 0.01, "colour_CIELAB": {"L*": 76, "a*": 3, "b*": -5, "C*": 6}, "sunlight_absorbed_by_an_opaque_piece_percent": 41, "daylight_through_a_10_nm_film_percent": 24, "width_of_hyperbolic_range_eV": 0.0, "absorption_of_a_small_sphere_in_water_um2_per_um3": {"400 to 700 nm": 13, "700 to 1350 nm": 4.6}, "mean_interband_ε2_from_800_to_2500_nm": 48}, "structure": {"cell": {"a": 5.419, "c": 7.676}, "sites": [["Sc", "4f", "1/3", "2/3", 0.0599], ["Ir", "6h", 0.8291, 0.6582, 0.25], ["Al", "2a", 0, 0, 0]], "relaxed_in": "r²SCAN", "starting_structure": "a calculated one from the Open Quantum Materials Database"}, "ground_state": {"method": "r²SCAN", "program": "dft", "energy_above_hull_meV_per_atom": 84, "magnetic_order": "none"}, "notes_on_the_results": {"notes": ["The free electrons' plasma energy is 2.73 eV (2.5 across c and 3.1 along c). The plasmon is given for light polarised along c, where the crystal conducts best. That polarisation's ε₁ first rises through zero at 1.89 eV, but with an ε₂ of 14 that is too damped to count as a plasmon. The lowest zero that is sharp, or has little loss, is the plasmon at 18.60 eV.", "For light polarised along c, the ε₂ of the transitions between bands is already over 1 at 0.3 eV, the lowest energy that is looked at, so no onset is given. A clear window, in which it stays under 1 just above the plasmon, is looked for only where the plasmon lies under 5 eV.", "At 633 nm, by axis, ε is −0.92 + 22i across c and 1.3 + 13i along c. Depending on the polarisation, it reflects 56% across c and 45% along c, a contrast of 11 points.", "The absorption of a small sphere of it in water has no strong, clear peak between 0.5 and 5 eV, but rises to 64 μm² per μm³ by 5 eV. The sphere's plasmon needs ε₁ near −3.5 and a small ε₂.", "From 0.3 eV, the lowest energy that is looked at, to 1.36 eV, ε₁ is negative for one polarisation and positive for another, and that is the widest of several such stretches. But to count as hyperbolic it has to be larger in size than ε₂ in both, and no such range is 0.05 eV wide. Within that stretch it comes nearest at 0.88 eV, where ε is 20 + 45i across c and −28 + 53i along c.", "The remaining notes are on the crystal's structure and ground state.", "Another structure of this formula, one from Alexandria in space group Cmmm, lies 55 meV per atom below the crystal."]}, "run_times": {"this_property": ["r²SCAN single point with independent-particle optics (12 atoms, 384 k-points, 187 bands, k·p interpolation between the k-points): 2.8 min on 4 vCPUs (Intel Xeon)."]}}